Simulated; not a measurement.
{"material": "amorphous HfAl₂O₅", "defect": "interstitial Ca", "method": "These results are calculated by density functional theory, in the hybrid HSE06 unless a key names another functional. The film is modelled by 6 periodic cells, with no surface, which were chosen from 8 for a low energy and a wide gap. First the learned potential PET-MAD-S 1.6 quenched them from the melt at about 70 K/ps, with springs to keep hot anions from pairing. r²SCAN then aged each by keeping whichever of over 100 local disturbances lowered it, and r²SCAN+rVV10 relaxed it to zero stress. Plain r²SCAN then relaxed its atoms once more. Each site is a random hollow of a cell. The film only relaxes about the defect, and isn't melted or annealed with it, so an impurity that was there during growth may be bonded otherwise. The search can move the defect by a bond or more, and to another place at each charge. Our plane-wave PAW DFT code relaxed each charge at fixed volume and spin, first in r²SCAN (500 eV) from distorted starts and from the neighbouring charges' structures, and then in HSE06 (450 eV) from the best of those, at the k-point (¼, ¼, ¼), with Γ too for the band edges. Spin–orbit coupling and zero-point motion are left out. Charged cells have Kumagai and Oba's correction, and vertical levels that of Gake et al., both in our own code, with the film's dielectric constants from perturbation theory in r²SCAN, at Γ in one to three of its cells. A carrier that is trapped away from the defect gets a point charge of its own, even in a neutral cell. Where such a neutral has one pair and no spin, the defect's point charge is shifted by the dipole of the ions' moves. With a distant carrier the correction is rough, and can be off by more than the error stated below.", "known_error": "In our tests, mostly on vacancies, H and main-group guests in oxides and nitrides, a site's thermodynamic level in HSE06 moved by 0.05 eV in VASP at the same structures (root mean square), by 0.2 in a cell four times as large, and by 0.2 with 60% more starts, which moved a mean of six sites by 0.1. Most hardly moved, and a few by 1 eV or more. Those starts moved HSE06's vertical levels by 0.4 eV, and formation energies in both HSE06 and r²SCAN by 0.2, apart from two sites in Si₃N₄. Where we compared them, HSE06's gaps of such cells lay from about 1.5 eV under measured ones (SiO₂ and AlN) to about 1 over (Nb₂O₅), so whether a level near an edge is in a real film's gap isn't settled.", "check_against_measurements": "In HSE06, eleven vertical levels in amorphous oxides were 0.9 eV from measured absorption, photoemission and detrapping energies (root mean square), which misses our bar of 0.6, though an absorption also has the attraction that these leave out. The error in a change was 1.2 eV, against 2.1 for predicting none. HSE06's thermodynamic levels in two silicate glasses failed against redox potentials in melts: under 80% of pairs were in order, and changes were worse than predicting none. A melt compensates each charge and these cells don't, and the errors follow the defect's charge, by about 1 eV for each unit.", "definitions": "A level is the Fermi level at which two relaxed charges are equal in energy, whatever barrier lies between them. A vertical level keeps the atoms of its first charge, and has no attraction between electron and hole. Each method's edges are its own highest filled and lowest empty levels of the same cell with nothing added. They can be tail states, and they and the film's own traps can lie on the miscoordinated atoms that a fast quench leaves. U is the level at which a charge gains an electron less that at which it loses one. It is given only at sites where every carrier is on or beside the defect, and the spin on the Ca changes in both steps with no bond between anions made or broken, so its mean needn't be the difference of the mean levels. A carrier counts as spread if under about half of it lies in a sphere of 15 atoms' volume. So small a cell can't hold a shallow, hydrogen-like state. A state with no unpaired electron is spin-restricted. Each method has its own state of each charge, which is the lowest that it found before any correction, except that one with a spread carrier has to be 0.7 eV lower to count, and one with a carrier trapped elsewhere 0.5 eV. Charges that weren't tried can be lower, as the film itself can trap further carriers. A bond is any contact within 0.45 Å of the covalent radii's sum that no third atom bridges at over 80°. But two cations, or two anions, that have two N or O neighbours in common count as bonded only if they share a filled orbital near the gap. Formation energies have the Fermi level at the method's own valence edge, and exchange atoms with fcc Ca. They leave out what the glass itself gained, where undoing the defect shows a gain. If the Ca held all the change, its formal valence would be the charge. An atom's spin or share is that in its Voronoi cell. Where a state lists contacts between the film's cations, two that have an N or O neighbour in common appear only if they share a filled orbital near the gap. A real bond can be missing from that list.", "charges_tried": ["+2", "+1", "0"], "site": "3 of 6", "place_angstrom": [9.4, 9.77, 8.31], "the_host_cells_atoms_by_number_of_bonds_in_r2scan": {"Al": {"4": 9, "5": 15, "6": 4}, "Hf": {"6": 4, "7": 8, "8": 2}, "O": {"2": 1, "3": 47, "4": 22}}, "structure_before_relaxing_made_from_the_r2scan_host": {"lattice_angstrom": [[10.481, 0.263, -0.038], [0.264, 10.59, -0.136], [-0.039, -0.135, 10.837]], "positions_angstrom": {"Al1": [2.54, 3.18, 4.39], "Al2": [7.61, 3.88, 3.61], "Al3": [4.09, 4.8, 6.17], "Al4": [2.14, 8.14, 10.09], "Al5": [4.67, 5.15, 3.28], "Al6": [9.76, 1.92, 10.57], "Al7": [1.59, 0.49, 8.94], "Al8": [3.72, 10.26, 3.5], "Al9": [9.7, 6.68, 6.04], "Al10": [6.31, 9.16, 2.06], "Al11": [3.95, 3.42, 10.56], "Al12": [9.69, 4.06, 1.84], "Al13": [10.24, 7.91, 8.89], "Al14": [7.59, 6.3, 1.47], "Al15": [4.96, 1.39, 8.42], "Al16": [0.6, 8.87, 3.81], "Al17": [2.54, 2.82, 7.79], "Al18": [7.03, 5.8, 5.54], "Al19": [2.71, 5.88, 8.88], "Al20": [3.35, 7.82, 2.44], "Al21": [9.65, 8.5, 0.91], "Al22": [8.26, 8.24, 3.76], "Al23": [1.1, 8.61, 6.72], "Al24": [0.82, 0.79, 4.53], "Al25": [1.73, 5.48, 1.15], "Al26": [1.81, 6.0, 4.28], "Al27": [3.59, 10.35, 6.35], "Al28": [10.05, 3.88, 5.13], "Hf29": [7.59, 8.49, 7.12], "Hf30": [4.67, 6.72, 10.85], "Hf31": [1.92, 1.95, 1.38], "Hf32": [9.55, 1.03, 7.12], "Hf33": [7.17, 3.52, 10.49], "Hf34": [4.58, 7.74, 7.24], "Hf35": [7.5, 0.05, 9.79], "Hf36": [8.48, 0.85, 2.29], "Hf37": [7.74, 6.49, 9.3], "Hf38": [5.11, 1.92, 2.23], "Hf39": [4.42, 10.18, 0.06], "Hf40": [10.28, 4.29, 8.42], "Hf41": [7.05, 3.12, 7.06], "Hf42": [6.4, 0.3, 5.38], "O43": [5.92, 7.19, 5.9], "O44": [7.96, 4.56, 1.71], "O45": [9.86, 8.2, 7.03], "O46": [2.31, 8.97, 3.36], "O47": [3.54, 5.99, 7.27], "O48": [9.78, 6.16, 9.02], "O49": [5.51, 3.45, 0.78], "O50": [1.46, 7.47, 8.39], "O51": [1.8, 4.37, 8.51], "O52": [10.19, 2.38, 1.48], "O53": [0.83, 7.2, 5.14], "O54": [5.82, 8.59, 0.39], "O55": [3.98, 3.45, 3.28], "O56": [5.61, 10.54, 9.31], "O57": [8.08, 6.46, 7.06], "O58": [5.83, 0.27, 1.38], "O59": [9.23, 0.88, 9.25], "O60": [10.29, 5.06, 6.48], "O61": [0.83, 10.07, 7.77], "O62": [8.57, 6.69, 4.64], "O63": [2.51, 3.87, 0.84], "O64": [0.13, 5.12, 1.5], "O65": [9.0, 2.91, 7.6], "O66": [8.76, 10.03, 0.68], "O67": [7.3, 4.57, 8.74], "O68": [1.02, 1.2, 10.51], "O69": [7.99, 1.82, 0.42], "O70": [9.35, 3.62, 10.21], "O71": [10.23, 0.31, 3.19], "O72": [5.78, 4.56, 6.37], "O73": [2.15, 6.3, 10.61], "O74": [7.14, 7.6, 2.54], "O75": [0.38, 8.28, 10.57], "O76": [5.58, 1.7, 6.75], "O77": [7.02, 2.29, 3.01], "O78": [7.91, 10.47, 7.52], "O79": [7.94, 1.5, 5.73], "O80": [4.77, 8.89, 3.0], "O81": [2.9, 8.75, 6.54], "O82": [3.98, 2.82, 8.86], "O83": [4.47, 6.33, 1.99], "O84": [0.94, 2.09, 8.15], "O85": [2.09, 6.49, 2.61], "O86": [7.81, 9.14, 5.25], "O87": [3.59, 5.64, 4.64], "O88": [0.47, 9.8, 5.34], "O89": [3.74, 1.65, 11.16], "O90": [6.23, 7.64, 8.49], "O91": [0.09, 1.95, 5.62], "O92": [8.02, 4.15, 5.43], "O93": [2.73, 9.84, 9.73], "O94": [4.16, 5.06, 9.86], "O95": [9.83, 8.37, 2.75], "O96": [8.5, 8.55, 9.11], "O97": [3.12, 0.86, 7.83], "O98": [5.28, 9.72, 6.41], "O99": [4.96, 0.77, 4.01], "O100": [6.61, 2.11, 9.07], "O101": [3.21, 0.46, 2.07], "O102": [6.57, 5.88, 0.04], "O103": [3.09, 3.32, 6.12], "O104": [1.64, 2.03, 3.42], "O105": [3.3, 8.44, 0.77], "O106": [1.22, 4.37, 4.44], "O107": [2.6, 0.41, 5.05], "O108": [7.59, 10.04, 3.11], "O109": [8.67, 7.14, 0.4], "O110": [3.78, 7.56, 9.22], "O111": [6.33, 5.11, 3.8], "O112": [9.38, 3.67, 3.52], "Ca113": [9.4, 9.77, 8.31]}}, "gap_in_hse06_ev": 5.73, "gap_in_r2scan_ev": 4.53, "levels": [{"charges": "+2/+1", "above_valence_edge_in_hse06_ev": 4.58, "below_conduction_edge_in_hse06_ev": 1.15, "above_valence_edge_in_r2scan_ev": 3.71, "notes_on_hse06": ["Here a carrier lies mainly on the film's atoms beyond the defect's first neighbours at charge +1, in a trap that the film has anyway or that the defect made."]}, {"charges": "+1/0", "above_valence_edge_in_hse06_ev": 5.03, "below_conduction_edge_in_hse06_ev": 0.7, "above_valence_edge_in_r2scan_ev": 4.22, "notes_on_hse06": ["Here a carrier lies mainly on the film's atoms beyond the defect's first neighbours at charge +1 and 0, in a trap that the film has anyway or that the defect made."]}], "states_in_hse06": [{"charge": "+2", "unpaired_electrons": 0, "lowest_of_the_charges_tried_at_fermi_levels": "below 4.58 eV", "formation_energy_in_r2scan_ev": -5.52, "correction_included_in_hse06_ev": 0.91, "bonds_of_the_added_Ca": "O at 2.19, O at 2.22, O at 2.24, O at 2.39, O at 2.41, O at 2.43, O at 2.47, O at 2.63 Å", "other_minima": [{"uncorrected_energy_over_this_in_hse06_ev": 0.28, "unpaired_electrons": 0}], "unpaired_electrons_tried_in_either_method": [0], "starts": {"HSE06": 2, "r²SCAN": 10}, "largest_force_ev_per_angstrom": 0.038, "relaxed_positions_of_atoms_that_moved_over_0.15_angstrom": {"Al1": [2.77, 3.11, 4.24], "Al5": [4.83, 5.27, 3.24], "Al6": [9.37, 2.0, 10.56], "Al7": [1.73, 0.73, 9.14], "Al9": [10.04, 6.76, 5.53], "Al10": [6.37, 9.3, 1.98], "Al11": [3.69, 3.29, 10.48], "Al12": [9.45, 4.19, 1.59], "Al13": [10.52, 7.11, 9.62], "Al14": [7.23, 6.26, 1.63], "Al15": [4.8, 1.38, 8.4], "Al17": [2.64, 2.84, 7.61], "Al18": [7.09, 5.73, 5.68], "Al19": [2.91, 5.75, 8.83], "Al20": [3.57, 7.78, 2.32], "Al21": [9.44, 8.28, 1.2], "Al22": [8.16, 8.36, 3.89], "Al23": [1.05, 8.76, 6.99], "Al25": [1.67, 5.4, 0.98], "Al26": [2.04, 5.98, 3.96], "Al27": [3.43, 10.31, 6.32], "Al28": [10.47, 3.9, 4.73], "Hf29": [7.99, 8.16, 7.15], "Hf30": [4.97, 6.85, 10.58], "Hf31": [1.63, 1.9, 1.31], "Hf32": [9.66, 1.3, 7.15], "Hf33": [6.86, 3.42, 10.61], "Hf34": [4.72, 7.85, 7.35], "Hf35": [6.94, 0.05, 10.0], "Hf37": [7.84, 6.11, 9.35], "Hf38": [5.35, 1.97, 2.46], "Hf39": [4.2, 10.23, 0.12], "Hf40": [10.46, 4.37, 7.88], "Hf42": [6.31, 0.24, 5.49], "O43": [6.16, 7.24, 6.16], "O44": [7.66, 4.53, 1.86], "O45": [9.99, 8.11, 6.63], "O46": [2.41, 8.9, 3.21], "O47": [3.67, 6.1, 7.22], "O48": [9.9, 5.56, 9.25], "O49": [5.13, 3.12, 0.74], "O50": [1.1, 7.83, 8.62], "O51": [1.95, 4.46, 8.12], "O52": [10.01, 2.4, 1.54], "O53": [0.94, 7.11, 4.64], "O54": [5.93, 8.78, 0.29], "O55": [4.21, 3.54, 3.27], "O56": [5.17, 10.46, 9.26], "O57": [8.12, 6.08, 7.28], "O58": [5.72, 0.4, 1.24], "O59": [8.79, 0.95, 9.19], "O60": [10.44, 5.13, 6.03], "O61": [0.82, 10.34, 7.86], "O62": [8.46, 6.8, 4.8], "O63": [2.31, 3.73, 0.79], "O65": [8.99, 3.07, 7.72], "O67": [6.96, 4.29, 8.81], "O68": [0.52, 1.05, 10.5], "O69": [7.79, 1.73, 0.57], "O70": [8.91, 3.7, 10.61], "O73": [1.73, 6.14, 10.25], "O74": [7.19, 7.78, 2.54], "O75": [0.4, 7.96, 11.11], "O77": [7.18, 2.27, 3.21], "O78": [7.41, 9.79, 8.09], "O79": [7.94, 1.29, 6.15], "O80": [4.8, 9.03, 2.8], "O81": [2.82, 8.73, 6.74], "O82": [4.01, 2.96, 8.72], "O83": [4.95, 6.44, 1.91], "O84": [0.99, 2.24, 8.16], "O85": [2.45, 6.33, 2.3], "O86": [7.8, 9.23, 5.4], "O87": [3.73, 5.81, 4.54], "O89": [2.98, 1.49, 10.49], "O90": [6.15, 7.24, 8.83], "O92": [7.93, 4.02, 5.47], "O93": [2.41, 9.78, 9.9], "O94": [3.98, 5.07, 10.12], "O95": [9.72, 8.47, 2.95], "O96": [8.94, 7.9, 9.09], "O98": [5.09, 9.72, 6.27], "O100": [6.34, 1.88, 9.28], "O101": [3.18, 0.63, 1.96], "O102": [6.53, 5.67, 0.04], "O103": [3.18, 3.34, 5.96], "O105": [3.42, 8.26, 0.64], "O106": [1.52, 4.36, 4.15], "O108": [7.51, 10.17, 3.17], "O109": [8.52, 6.94, 0.55], "O110": [3.63, 7.48, 9.16], "O111": [6.42, 5.26, 3.91], "O112": [9.41, 3.99, 3.41], "Ca113": [10.28, 9.83, 9.66]}}, {"charge": "+1", "unpaired_electrons": 1, "carriers": "some trapped elsewhere in the film", "lowest_of_the_charges_tried_at_fermi_levels": "above 4.58 eV and below 5.03 eV", "formation_energy_in_r2scan_ev": -1.81, "correction_included_in_hse06_ev": 0.35, "bonds_of_the_added_Ca": "O at 2.13, O at 2.21, O at 2.27, O at 2.47, O at 2.50, O at 2.52, O at 2.53, O at 2.68 Å", "atoms_with_most_spin": [{"atom": "Hf36", "spin": 0.5, "from_the_added_atom_angstrom": 3.8, "bonds": "O at 2.07, O at 2.16, O at 2.17, O at 2.24, O at 2.26, O at 2.35 Å"}, {"atom": "Al6", "spin": 0.12, "from_the_added_atom_angstrom": 2.9, "bonds": "O at 1.76, O at 1.76, O at 1.78, O at 1.89, O at 2.08 Å"}], "other_minima": [{"uncorrected_energy_over_this_in_hse06_ev": 0.34, "unpaired_electrons": 1}], "unpaired_electrons_tried_in_either_method": [1], "starts": {"HSE06": 3, "r²SCAN": 22}, "largest_force_ev_per_angstrom": 0.036, "relaxed_positions_of_atoms_that_moved_over_0.15_angstrom": {"Al1": [2.91, 3.19, 4.19], "Al2": [7.71, 4.0, 3.81], "Al3": [4.14, 4.94, 6.13], "Al4": [2.07, 8.0, 10.21], "Al5": [4.91, 5.28, 3.31], "Al6": [9.25, 1.92, 10.83], "Al7": [1.64, 0.75, 9.15], "Al8": [3.75, 10.28, 3.34], "Al9": [10.04, 6.81, 5.55], "Al10": [6.46, 9.32, 1.88], "Al11": [3.63, 3.26, 10.48], "Al12": [9.38, 4.25, 1.63], "Al13": [10.42, 7.06, 9.76], "Al14": [7.09, 6.22, 1.65], "Al15": [4.73, 1.32, 8.4], "Al16": [0.75, 8.9, 3.85], "Al17": [2.62, 2.86, 7.58], "Al18": [7.08, 5.73, 5.78], "Al19": [2.82, 5.77, 8.85], "Al20": [3.64, 7.77, 2.36], "Al21": [9.22, 8.2, 1.32], "Al22": [8.11, 8.42, 3.95], "Al23": [1.01, 8.74, 7.19], "Al24": [0.99, 0.86, 4.4], "Al25": [1.68, 5.37, 1.03], "Al26": [2.12, 6.09, 3.99], "Al27": [3.4, 10.3, 6.29], "Al28": [10.58, 4.03, 4.67], "Hf29": [7.98, 8.16, 7.18], "Hf30": [4.92, 6.8, 10.57], "Hf31": [1.58, 1.84, 1.31], "Hf32": [9.8, 1.26, 6.84], "Hf33": [6.78, 3.36, 10.62], "Hf34": [4.71, 7.92, 7.42], "Hf35": [6.78, -0.07, 10.11], "Hf36": [8.71, 0.75, 2.41], "Hf37": [7.79, 6.05, 9.38], "Hf38": [5.65, 2.01, 2.39], "Hf39": [4.08, 10.17, 0.1], "Hf40": [10.38, 4.32, 7.87], "O43": [6.14, 7.26, 6.26], "O44": [7.55, 4.5, 1.96], "O45": [10.01, 8.17, 6.64], "O46": [2.5, 8.79, 3.35], "O47": [3.63, 6.14, 7.25], "O48": [9.85, 5.48, 9.29], "O49": [5.05, 3.14, 0.76], "O50": [1.01, 7.77, 8.72], "O51": [1.88, 4.46, 8.14], "O52": [9.98, 2.47, 1.7], "O53": [0.92, 7.16, 4.63], "O54": [5.86, 8.74, 0.24], "O55": [4.39, 3.57, 3.29], "O56": [4.99, 10.34, 9.18], "O57": [8.13, 6.08, 7.32], "O58": [5.52, 0.36, 1.19], "O59": [8.52, 0.84, 9.63], "O60": [10.47, 5.17, 6.04], "O61": [0.64, 10.33, 7.95], "O62": [8.44, 6.88, 4.89], "O63": [2.29, 3.7, 0.82], "O66": [8.31, 9.74, 0.86], "O67": [7.03, 4.19, 8.8], "O68": [0.44, 1.22, 10.45], "O69": [7.48, 1.83, 0.99], "O70": [8.82, 3.62, 10.72], "O71": [10.62, 0.29, 3.04], "O73": [1.67, 6.14, 10.32], "O74": [7.3, 7.78, 2.51], "O75": [0.23, 7.92, 11.22], "O77": [7.29, 2.27, 3.52], "O78": [7.26, 9.67, 8.18], "O79": [7.94, 1.24, 6.15], "O80": [4.88, 9.01, 2.76], "O81": [2.74, 8.77, 6.82], "O82": [3.96, 2.94, 8.72], "O83": [5.08, 6.42, 1.95], "O84": [0.98, 2.21, 8.0], "O85": [2.55, 6.29, 2.31], "O86": [7.74, 9.27, 5.45], "O87": [3.8, 5.86, 4.59], "O88": [0.55, 10.02, 5.35], "O89": [2.92, 1.45, 10.48], "O90": [6.06, 7.14, 8.87], "O91": [0.17, 2.13, 5.39], "O92": [7.96, 4.05, 5.58], "O93": [2.22, 9.77, 9.96], "O94": [3.89, 5.06, 10.11], "O95": [9.68, 8.62, 3.03], "O96": [8.88, 7.85, 9.13], "O97": [2.99, 0.91, 7.71], "O98": [5.04, 9.71, 6.16], "O99": [4.88, 0.88, 3.89], "O100": [6.18, 1.79, 9.39], "O101": [2.92, 0.4, 1.91], "O102": [6.45, 5.59, 0.02], "O103": [3.21, 3.39, 5.96], "O104": [1.78, 2.14, 3.37], "O105": [3.36, 8.21, 0.68], "O106": [1.63, 4.44, 4.14], "O108": [7.41, 10.2, 3.22], "O109": [8.45, 6.81, 0.55], "O110": [3.55, 7.5, 9.2], "O111": [6.48, 5.33, 4.03], "O112": [9.41, 4.24, 3.47], "Ca113": [10.18, 9.86, 9.84]}}, {"charge": "0", "unpaired_electrons": 0, "carriers": "some trapped elsewhere in the film", "lowest_of_the_charges_tried_at_fermi_levels": "above 5.03 eV", "formation_energy_in_r2scan_ev": 2.41, "correction_included_in_hse06_ev": 0.24, "bonds_of_the_added_Ca": "O at 2.16, O at 2.22, O at 2.33, O at 2.46, O at 2.55, O at 2.58, O at 2.59, O at 2.67 Å", "shortest_new_or_shortened_unbridged_contacts_between_the_films_cations": ["Al6–Hf36 at 2.66 Å"], "trapped_pairs": [{"what": "a pair of electrons", "mainly_on": [{"atom": "Hf36", "share": 0.4, "from_the_added_atom_angstrom": 3.4, "bonds": "O at 2.07, O at 2.17, O at 2.19, O at 2.28, O at 2.29, O at 2.59, Al at 2.66 Å"}, {"atom": "Al6", "share": 0.14, "from_the_added_atom_angstrom": 2.7, "bonds": "O at 1.76, O at 1.78, O at 1.79, O at 1.96, O at 2.21, Hf at 2.66 Å"}]}], "other_minima": [{"uncorrected_energy_over_this_in_hse06_ev": 0.29, "unpaired_electrons": 2}, {"uncorrected_energy_over_this_in_hse06_ev": 0.53, "unpaired_electrons": 0}], "unpaired_electrons_tried_in_either_method": [0, 2], "starts": {"HSE06": 3, "r²SCAN": 34}, "largest_force_ev_per_angstrom": 0.019, "relaxed_positions_of_atoms_that_moved_over_0.15_angstrom": {"Al1": [2.92, 3.22, 4.17], "Al2": [7.65, 3.98, 3.86], "Al3": [4.14, 4.99, 6.15], "Al4": [2.03, 7.94, 10.27], "Al5": [4.93, 5.25, 3.33], "Al6": [9.29, 1.78, 10.84], "Al7": [1.65, 0.72, 9.12], "Al8": [3.78, 10.2, 3.33], "Al9": [10.07, 6.83, 5.51], "Al10": [6.48, 9.29, 1.82], "Al11": [3.63, 3.19, 10.49], "Al12": [9.37, 4.15, 1.65], "Al13": [10.38, 6.99, 9.78], "Al14": [7.1, 6.14, 1.65], "Al15": [4.72, 1.26, 8.41], "Al16": [0.8, 8.92, 3.8], "Al17": [2.65, 2.85, 7.55], "Al18": [7.07, 5.75, 5.79], "Al19": [2.82, 5.77, 8.84], "Al20": [3.68, 7.7, 2.36], "Al21": [9.15, 8.13, 1.3], "Al22": [8.11, 8.51, 3.92], "Al23": [1.06, 8.68, 7.29], "Al24": [1.03, 0.89, 4.35], "Al25": [1.67, 5.26, 1.03], "Al26": [2.12, 6.09, 3.95], "Al27": [3.42, 10.28, 6.26], "Al28": [10.57, 4.05, 4.65], "Hf29": [8.03, 8.14, 7.12], "Hf30": [4.9, 6.71, 10.59], "Hf31": [1.57, 1.69, 1.31], "Hf32": [9.86, 1.24, 6.77], "Hf33": [6.8, 3.24, 10.66], "Hf34": [4.78, 8.02, 7.5], "Hf35": [6.75, -0.22, 10.07], "Hf36": [8.92, 0.59, 2.27], "Hf37": [7.76, 5.98, 9.36], "Hf38": [5.66, 1.95, 2.4], "Hf39": [4.08, 10.09, 0.08], "Hf40": [10.41, 4.3, 7.84], "O43": [6.16, 7.29, 6.29], "O44": [7.52, 4.43, 1.98], "O45": [10.08, 8.17, 6.63], "O46": [2.56, 8.69, 3.39], "O47": [3.67, 6.18, 7.28], "O48": [9.83, 5.41, 9.28], "O49": [5.05, 3.11, 0.78], "O50": [1.02, 7.7, 8.76], "O51": [1.9, 4.45, 8.11], "O52": [10.02, 2.41, 1.77], "O53": [0.88, 7.15, 4.52], "O54": [5.83, 8.66, 0.21], "O55": [4.39, 3.57, 3.29], "O56": [4.92, 10.18, 9.08], "O57": [8.11, 6.07, 7.32], "O58": [5.51, 0.3, 1.13], "O59": [8.45, 0.78, 9.61], "O60": [10.48, 5.2, 6.02], "O61": [0.65, 10.29, 7.94], "O62": [8.45, 6.97, 4.91], "O63": [2.27, 3.6, 0.8], "O66": [8.21, 9.62, 0.79], "O67": [7.04, 4.08, 8.82], "O68": [0.48, 1.34, 10.33], "O69": [7.48, 1.82, 1.21], "O70": [8.81, 3.49, 10.77], "O71": [10.86, 0.26, 2.92], "O73": [1.65, 6.08, 10.34], "O74": [7.4, 7.73, 2.46], "O75": [0.18, 7.84, 11.24], "O77": [6.97, 2.34, 3.84], "O78": [7.11, 9.51, 8.15], "O79": [7.98, 1.25, 6.17], "O80": [4.92, 8.94, 2.75], "O81": [2.77, 8.77, 6.85], "O82": [3.96, 2.89, 8.72], "O83": [5.11, 6.38, 1.96], "O84": [1.01, 2.2, 7.89], "O85": [2.58, 6.22, 2.28], "O86": [7.77, 9.34, 5.45], "O87": [3.8, 5.87, 4.58], "O88": [0.51, 10.08, 5.26], "O89": [2.97, 1.36, 10.46], "O90": [6.03, 7.03, 8.9], "O91": [0.21, 2.15, 5.33], "O92": [8.01, 4.12, 5.61], "O93": [2.15, 9.72, 10.01], "O94": [3.86, 5.0, 10.11], "O95": [9.68, 8.77, 2.96], "O96": [8.87, 7.81, 9.1], "O97": [3.0, 0.89, 7.68], "O98": [5.06, 9.73, 6.11], "O99": [4.84, 0.8, 3.86], "O100": [6.09, 1.65, 9.52], "O101": [2.95, 0.3, 1.9], "O102": [6.45, 5.49, 0.03], "O103": [3.23, 3.42, 5.94], "O104": [1.87, 2.13, 3.33], "O105": [3.35, 8.16, 0.71], "O106": [1.62, 4.45, 4.13], "O107": [2.62, 0.32, 4.89], "O108": [7.4, 10.18, 3.17], "O109": [8.45, 6.71, 0.51], "O110": [3.54, 7.49, 9.24], "O111": [6.49, 5.38, 4.05], "O112": [9.36, 4.2, 3.48], "Ca113": [10.18, 9.85, 9.91]}}]}